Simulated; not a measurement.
{"formula": "ScIr5Ga4", "space_group": "P4/mmm", "property": "relaxed structure and formation energy", "method": {"name": "r²SCAN", "program": "our DFT code", "known_error": "On alloys and other crystals with few anions or none in our tests, it missed measured formation enthalpies by 0.05 eV per atom and volumes by 1.5% on average. Its competing phases and elements may have used any of our builds. Put on one zero, their energies agreed within 0.13 meV per atom in nine of ten, but about one magnetic run in fifty ended in another state."}, "notes": ["A learned potential took the relaxation's first steps, and DFT finished it. No distortion of lower symmetry was looked for, except any that an order of spins or orbitals brings, so the crystal may be unstable against one.", "The values with spin–orbit coupling rest on a further run, with no atom moved. All the others leave it out. In our tests on six compounds, our DFT code and VASP differed by 0.01 eV per atom on average in the coupling's effect on the formation energy.", "The hull is built from a list of measured and predicted phases of these elements, in the same method. Most of those were relaxed by a learned potential and then loosely by DFT, which in a few left the potential's cell as it was.", "In our tests the cohesive energies of 22 transition metals missed by 0.4 eV per atom on average, and a compound carries its elements' errors in proportion.", "The states at the Fermi level are averaged over about 0.1 eV.", "A label such as Ir1 counts that element's sites, in the structure's order.", "The formation energy is relative to hcp Sc (ferromagnetic in r²SCAN, unlike the real metal; the moments lower that metal by about 40 meV per Sc atom), fcc Ir and α-Ga.", "Our list of phases has no other structure of this formula, so none was compared."], "values": {"formation_energy_eV_per_atom": -0.59, "energy_above_hull_meV_per_atom": 39, "cohesive_energy_eV_per_atom": 5.69, "band_gap_eV": 0.0, "states_at_fermi_level_per_eV_per_atom": 0.25, "unenhanced_sommerfeld_coefficient_mJ_per_K2_per_mol_of_atoms": 0.58, "density_g_per_cm3": 14.8, "volume_Å3_per_atom": 14.42, "magnetic_order": "none", "formation_energy_with_spin_orbit_eV_per_atom": -0.564, "band_gap_with_spin_orbit_eV": 0.0, "states_at_fermi_level_with_spin_orbit_per_eV_per_atom": 0.25, "dimensions_of_bonding": 3, "is_polar": false, "nearest_neighbours_Å": {"Ir–Ga": 2.56, "Sc–Ir": 2.85}, "neighbours": {"Sc": "8 Ir at 2.85 Å and 4 Sc at 3.00 Å", "Ir1": "8 Ga at 2.62 Å and 6 Ir (4 at 3.00 and 2 at 3.03 Å)", "Ir2": "4 Ga at 2.56 Å, 4 Sc at 2.85 Å and 5 Ir (4 at 3.00 and 1 at 3.09 Å)", "Ir3": "8 Ga (4 at 2.59 and 4 at 2.68 Å) and 6 Ir (4 at 3.00, 1 at 3.03 and 1 at 3.09 Å)", "Ga1": "8 Ir (4 at 2.56 and 4 at 2.68 Å) and 4 Ga at 3.00 Å", "Ga2": "8 Ir (4 at 2.59 and 4 at 2.62 Å) and 4 Ga at 3.00 Å"}, "shortest_distances_of_other_pairs_Å": {"Sc–Ga": 3.35}, "lowest_mixture_of_other_formulas": [{"formula": "ScIr4Ga3", "space_group": "P4/mmm", "share_of_atoms": 0.8, "formation_energy_eV_per_atom": -0.676, "structure_is_from": "Alexandria"}, {"formula": "IrGa", "space_group": "C2/m", "share_of_atoms": 0.2, "formation_energy_eV_per_atom": -0.441, "structure_is_by_analogy": true}], "energy_above_that_mixture_meV_per_atom": 39}, "structure": {"cell": {"a": 2.996, "c": 16.059}, "sites": [["Sc", "1a", 0, 0, 0], ["Ir", "1d", 0.5, 0.5, 0.5], ["Ir", "2h", 0.5, 0.5, 0.1189], ["Ir", "2h", 0.5, 0.5, 0.3111], ["Ga", "2g", 0, 0, 0.2088], ["Ga", "2g", 0, 0, 0.4035]], "relaxed_in": "r²SCAN", "before_relaxation": {"source": "a calculated one from the Alexandria database", "space_group": "P4/mmm", "cell": {"a": 3.023, "c": 16.228}, "sites": [["Sc", "1a", 0, 0, 0], ["Ir", "1d", 0.5, 0.5, 0.5], ["Ir", "2h", 0.5, 0.5, 0.1173], ["Ir", "2h", 0.5, 0.5, 0.3102], ["Ga", "2g", 0, 0, 0.2079], ["Ga", "2g", 0, 0, 0.4031]]}}, "notes_on_the_results": {"notes": ["The IrGa in the mixture lies 11 meV per atom below a measured form, which is in space group Pm-3m (COD 1523837).", "No lower state came from starting with parallel spins.", "Its electrons could fill whole bands, but these overlap the next by at least 1.59 eV."]}, "run_times": {"relaxation_and_ground_state": ["The learned potential PET-MAD, first guess at the structure, which DFT may not use (10 atoms): 10 s on 4 vCPUs (Intel Xeon).", "Our DFT code, r²SCAN single point, 5 runs (10 atoms): from 13 s (64 k-points, spin-polarised) to 20 s (288 k-points, spin-polarised, light settings) on 4 vCPUs (AMD EPYC), summing to 82 s.", "Our DFT code, r²SCAN relaxation, 2 runs (10 atoms): 13 s (576 k-points, 5 steps) and 15 s (288 k-points, 9 steps) on 16 vCPUs (AMD EPYC).", "Our DFT code, r²SCAN single point with band energies (10 atoms, 324 k-points, bands at 169 k-points): 10 s on 16 vCPUs (AMD EPYC).", "Our DFT code, r²SCAN single point with density of states (10 atoms, 162 k-points, 1,296-point k-mesh for the density of states): 22 s on 4 vCPUs (AMD EPYC).", "Our DFT code, r²SCAN+SOC single point with density of states (10 atoms, 162 k-points, 1,296-point k-mesh for the density of states): 25 s on 16 vCPUs (AMD EPYC).", "Together these used 24 vCPU-minutes."]}}